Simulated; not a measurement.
{"formula": "Sr2Zn2SnSi", "space_group": "P-6m2", "property": "orbital make-up of the electronic states", "method": {"name": "r²SCAN, with Löwdin's projections of the states", "program": "our DFT code", "known_error": "In our tests on 61 crystals, our DFT code and VASP agreed within 0.05 eV on a centre and 1 point on a share nine times in ten, but another choice of orbitals often changes a share by 10 to 60% of itself, and typically moves a centre by 0.1 eV, or by 0.3 for an early metal's d and 0.7 for a metal's p."}, "notes": ["Our DFT code projects the states on free atoms' orbitals, made orthogonal by Löwdin's method, and our own script averages over energy, so counts and shares are approximate.", "A shell's centre is the mean energy of the middle 80% of its filled states, over all its element's atoms, and its marks are the means around their 10% and 90% points. Its count includes its share of the bonds, so a formally empty shell has one too.", "In our tests against measurement (in arXiv:1505.05245 and arXiv:2007.11150), r²SCAN put the d states of Zn and Cd 1.6 to 3.2 eV too high.", "Energies are from the Fermi level, and states are counted down to −17 eV. A shell may have gaps between its marks, so its centre is a mean and needn't be a level. Weight in a distant band can pull a mark far out, and the centre too.", "Densities of states are of both spins, and are converged to about 5%, except beside narrow peaks and in dips. Those at the Fermi level are averaged over about 0.1 eV, so beside a steep edge they take in its tail.", "The rest of the states lies in shells that aren't named, such as most elements' outer s, or in no orbital, as between the atoms. Most metals' empty p shells aren't projected on, so their neighbours' counts and shares take in part of that weight.", "The empty d shell of Sr is projected on for the shares, and not for the counts.", "The d shell of Sr is wide enough to take in part of the neighbours' states, so its weight at the Fermi level can be too high.", "These states are calculated without spin–orbit coupling, which would split Sn 5p."], "values": {"filled_shells": {"Zn 3d": {"electrons_per_atom": 10.0, "centre_eV": -7.77, "lower_mark_eV": -8.1, "upper_mark_eV": -7.5}, "Sn 5s": {"electrons_per_atom": 1.7, "centre_eV": -7.64, "lower_mark_eV": -9.1, "upper_mark_eV": -3.7}, "Sn 5p": {"electrons_per_atom": 4.3, "centre_eV": -2.14, "lower_mark_eV": -5.0, "upper_mark_eV": -0.9}, "Si 3p": {"electrons_per_atom": 4.2, "centre_eV": -2.2, "lower_mark_eV": -4.9, "upper_mark_eV": -1.1}}, "states_at_the_fermi_level_per_eV_per_atom": 0.23, "mean_states_per_eV_per_atom_in_ranges_from_the_fermi_level": {"−1.5 to 0 eV": 0.42, "−0.3 to 0 eV": 0.099, "0 to 0.3 eV": 0.43, "0 to 1.5 eV": 0.41}, "shares_at_the_fermi_level_percent": {"Sr 4d": 57, "Sn 5p": 16, "Si 3p": 4, "Zn 3d": 1, "the rest": 22}, "states_at_the_fermi_level_per_eV_per_atom_of_its_element": {"Sr 4d": 0.39, "Zn 3d": 0.004, "Sn 5s": 0.003, "Sn 5p": 0.22, "Si 3p": 0.053}}, "structure": {"cell": {"a": 4.448, "c": 9.147}, "sites": [["Sr", "2g", 0, 0, 0.2403], ["Zn", "1c", "1/3", "2/3", 0], ["Zn", "1f", "2/3", "1/3", 0.5], ["Sn", "1d", "1/3", "2/3", 0.5], ["Si", "1e", "2/3", "1/3", 0]], "relaxed_in": "r²SCAN", "starting_structure": "a calculated one from the Open Quantum Materials Database"}, "ground_state": {"method": "r²SCAN", "program": "our DFT code", "energy_above_hull_meV_per_atom": 30, "magnetic_order": "none"}, "notes_on_the_results": {"notes": ["Within 1.5 eV of the Fermi level the density of states, per eV and atom and averaged over about 0.1 eV, is highest (1.09) at −1.15 eV. It stays above half of that from −1.98 to −0.93 eV, which reaches beyond those 1.5 eV. Within 1.5 eV of the Fermi level it is lowest (0.069) at −0.25 eV."]}, "run_times": {"this_property": ["Our DFT code, r²SCAN single point with density of states, 2 runs (6 atoms, 324 k-points, 2,023-point k-mesh for the density of states): 39 to 40 s each on 4 vCPUs (AMD EPYC).", "Of these, the runs added for the analysis of the shells (methods run: r²SCAN) used 2.6 vCPU-minutes.", "Of these, the runs added for the analysis of the Fermi level (methods run: r²SCAN) used 2.7 vCPU-minutes.", "A calculation may also rest on runs that weren't added for it."]}}